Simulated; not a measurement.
{"formula": "MgTe2", "space_group": "Pa-3", "property": "point defect", "of": {"defect": "Se on Te's site"}, "method": {"name": "r²SCAN+rVV10 supercell at one k-point, searched from several starting structures in PBEsol, corrected for its size, and set against HSE06's band edges", "program": "VASP 6.6.1, with our DFT code for the band edges and the permittivity, and pydefect 0.10.1 for the correction", "known_error": "This sort of defect wasn't checked systematically, but donors' levels deeper than 0.1 eV were 0.4 eV from measured ones on average, and anion vacancies' 0.6 eV; formation energies were 0.5 eV off for Schottky and Frenkel pairs, nearly all in halides, and a like calculation of neutral oxygen vacancies was 0.8 eV off."}, "notes": ["Charges from +2 to −2 were calculated, in a supercell of 48 atoms whose images lie 12.2 Å apart. There, at one mean-value k-point, away from Γ, VASP relaxed 14 defect structures with PBEsol, and then, with r²SCAN+rVV10, the best at each charge that the defect held. A relaxation stops, often at its first step in the second functional, once it is predicted to gain under 4 meV more in the first or 8 meV in the second, and that gain is counted. One that runs out of steps may have up to 50 meV left. The size correction (after Kumagai and Oba) uses a static permittivity of 12.5.", "An electron that might trap itself beside it wasn't sought. Only the nearest neighbours are listed, so longer bonds may be left out.", "The remaining notes are on the crystal's structure and ground state.", "The gap in r²SCAN+rVV10 is typically 20 to 30% too narrow, by our tests."], "values": {"host_band_gap_eV": 1.82, "stable_charges": [0, -1], "transition_levels": [{"charges": "0/-1", "above_valence_band_eV": 1.53, "below_conduction_band_eV": 0.28}], "formation_energy_with_fermi_level_at_valence_band_top_eV": {"0": 0.47, "-1": 2.01, "-2": 3.84}, "formation_energy_with_fermi_level_in_mid_gap_eV": 0.47, "growth_for_these_energies": {"favours_the_defect": "most", "chemical_potentials_from_elements_at_0_K_eV": {"Se": -0.8, "Te": 0.0}, "in_equilibrium_with": ["elemental Te", "solid MgSe from the Materials Project"]}, "unpaired_electrons": {"0": 0, "-1": 1}, "capture_of_a_carrier": {"charge_before": -1, "captures": "hole", "zero_phonon_line_eV": 1.53, "relaxation_energy_eV": 0.62, "mean_phonon_energy_meV": 16, "huang_rhys_factor": 38.0, "classical_barrier_to_nonradiative_capture_eV": 0.33, "emission_peak_if_radiative_eV": 0.91, "emission_width_at_300_K_eV": 0.43}}, "structure": {"cell": {"a": 7.044}, "sites": [["Mg", "4a", 0, 0, 0], ["Te", "8c", 0.3868, 0.3868, 0.3868]], "relaxed_in": "r²SCAN+rVV10", "starting_structure": "a measured one from the Crystallography Open Database"}, "ground_state": {"method": "r²SCAN+rVV10", "program": "our DFT code", "energy_above_hull_meV_per_atom": 0, "magnetic_order": "none"}, "notes_on_the_results": {"notes": ["Aligned by the mean electrostatic potential, HSE06's valence-band top lies 0.27 eV below r²SCAN+rVV10's, and its conduction-band bottom 0.22 eV above r²SCAN+rVV10's, whose gap is 1.34 eV with the supercell's settings. These values leave out spin–orbit coupling, which narrows the ground state's gap by 0.07 eV. Unless it is said below, a deep level stays put while those edges move, so its depth changes by that edge's shift.", "At a charge of 0, it has 1 Te at 2.59 Å and 3 Mg at 2.80 Å, where Te had 1 Te at 2.76 Å and 3 Mg at 2.95 Å. At a charge of −1, with one unpaired electron and 87% of the atoms' spin on one Te and one Se, it has 3 Mg at 2.66 Å and 1 Te at 3.03 Å, where Te had 1 Te at 2.76 Å and 3 Mg at 2.95 Å.", "At a charge of −1 the defect can capture a hole from the valence-band top, which frees 1.53 eV. The atoms then move, by 4.2 amu^½ Å in mass-weighted distance, and give 0.62 eV to phonons, so the emission peaks at 0.91 eV. Of that relaxation, 0.06 eV is the correction for the cell's size, mostly for the ions' polarisation beyond it. The motion and its forces are only those within the cell. By the forces that set off that motion, the phonons' mean energy is 16 meV, and so the Huang–Rhys factor is 38. That makes the band 0.24 eV wide at half its height in the cold, and 0.43 eV at 300 K. The two states' parabolas cross 0.33 eV up, which is the classical barrier to capture without light. Any error in HSE06's gap passes into these energies. Stiff modes rule the phonons' mean energy, so the Huang–Rhys factor is a lower bound. In our tests in GaN, this method's emission peaks were 0.15 to 0.9 eV too low."]}, "run_times": {"this_property": ["Our DFT code, r²SCAN single point, 2 runs (12 atoms): 5 s (32 k-points) and 13 s (108 k-points) on 4 vCPUs.", "Our DFT code, r²SCAN single point with band energies, 3 runs (12 atoms): from 7 s (32 k-points, bands at 9 k-points) to 11 s (32 k-points, bands at 33 k-points) on 4 vCPUs, summing to 26 s.", "Our DFT code, HSE06 single point with band energies (12 atoms, 54 k-points, bands at 1 k-point): 61 s on 16 vCPUs (AMD EPYC).", "Our DFT code, r²SCAN DFPT Γ-point phonons, permittivity and Born charges with their ground state (12 atoms, 5×5×5 k-mesh, further k-points of its own for the field's response): 54 s on 16 vCPUs (AMD EPYC).", "pydefect, finite-size charge corrections, 16 runs: 2 to 4 s each on 4 vCPUs (AMD EPYC), summing to 44 s.", "Its runs, timed or not, include those on the perfect crystal, and any on an element, but not those behind its hull of competing phases."]}}